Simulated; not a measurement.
{"formula": "NbIr", "space_group": "P4/mmm", "property": "relaxed structure and ground state", "method": {"name": "AM05", "program": "VASP 6.6.1", "in_general": "The crystal is relaxed with density functional theory in VASP, a plane-wave PAW code, using AM05, a GGA functional, with spin. DFT starts from a learned potential's guess (PET-MAD or PET-OMat) where that lies near the starting structure, and from the starting structure too where the guess goes far. A few collinear magnetic orders are tried wherever a moment survives, and the relaxation keeps the starting symmetry unless such an order lowers it. All this is at 0 K, for perfectly ordered crystals, without zero-point energy, spin–orbit coupling, a Hubbard U or long-range dispersion forces. VASP gives the energies, forces and stresses, and our own optimiser moves the atoms and the cell, with the stress corrected for the finite cutoff."}, "structure": {"cell": {"a": 2.835, "c": 3.85}, "sites": [["Nb", "1a", 0, 0, 0], ["Ir", "1d", 0.5, 0.5, 0.5]], "relaxed_in": "AM05", "starting_structure": "a measured one from the Crystallography Open Database", "before_relaxation": {"space_group": "P4/mmm", "cell": {"a": 2.848, "c": 3.863}, "sites": [["Nb", "1a", 0, 0, 0], ["Ir", "1d", 0.5, 0.5, 0.5]]}}, "values": {"volume_Å3_per_atom": 15.46, "density_g_per_cm3": 15.31, "formation_energy_eV_per_atom": -0.521, "band_gap_eV": 0.0, "magnetic_order": "none"}, "measured": ["Measured at an unlisted temperature: a = 2.848 Å and c = 3.863 Å (Giessen and Grant, Acta Crystallographica, 1964; COD 2310164). The relaxed volume is 1.2% smaller."], "notes_on_the_results": {"notes": ["Relaxed NbIr: space group P4/mmm, 2 atoms in the primitive cell, 15.46 Å³ per atom, 15.31 g/cm³", "Neighbours: Nb has 8 Ir at 2.78 Å and 4 Nb at 2.83 Å [cuboctahedron]. Ir has 8 Nb at 2.78 Å and 4 Ir at 2.83 Å [cuboctahedron].", "Formation energy: −0.521 eV per atom, from bcc Nb (space group Im-3m) and fcc Ir (space group Fm-3m).", "Magnetism: no moments. No lower state came from starting with parallel or opposed spins.", "Band gap (AM05): none, so it is a metal. The density of states at the Fermi level, averaged over about 0.1 eV, is 0.79 per eV per atom."]}, "run_times": {"this_calculation": ["VASP, AM05 single point, 10 runs (light settings): from 11 s (2 atoms, 150 k-points, spin-polarised) to 60 s (4 atoms, 640 k-points, spin-polarised) on 16 vCPUs, summing to 4.2 min.", "The learned potential PET-OMat, finite-difference Hessian to precondition DFT's relaxation, 2 runs (2 atoms): 11 to 14 s each on 4 vCPUs (Intel Xeon).", "VASP, AM05 relaxation, 2 runs (2 atoms): 51 s (1,372 k-points, 4 steps) and 59 s (3,380 k-points, 3 steps) on 16 vCPUs.", "VASP, AM05 single point with band energies (2 atoms, 1,372 k-points, bands at 326 k-points): 36 s on 16 vCPUs (Intel Xeon).", "Together these used 1.8 vCPU-hours."]}}